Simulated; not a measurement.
{"formula": "Cr2SiO4", "space_group": "Fddd", "property": "pair of antisites", "of": {"defect": "Cr and Si on each other's sites", "charge": 0}, "method": {"name": "r²SCAN+U (U = 1 eV on Cr) supercell, relaxed in a fixed cell", "program": "dft", "known_error": "It wasn't checked against measurement; in our tests larger cells changed it by up to 0.52 eV, and may change it by more where the two atoms aren't neighbours or leave their sites."}, "notes": ["Two nearby atoms of unlike elements, from among Cr and Si, were exchanged in an antiferromagnetic supercell of 84 atoms that repeats every 10.2 Å, and all atoms were relaxed in the fixed cell.", "Only the neutral defect was calculated, though in a crystal with a gap a charged one may cost less.", "The remaining notes are on the crystal's structure and ground state.", "In our tests on oxides, the gap in r²SCAN with a U missed measured ones by 0.5 eV on average, and was about as often too wide as too narrow.", "r²SCAN+U can choose the wrong magnetic order, or give one to a crystal that really has none."], "caution": "Some of these results are doubtful; see the notes after them.", "structure": {"origin_choice": 2, "cell": {"a": 5.686, "b": 9.687, "c": 11.179}, "sites": [["Cr", "16f", 0.125, 0.4827, 0.125], ["Si", "8a", 0.125, 0.125, 0.125], ["O", "32h", 0.0434, 0.2706, 0.4509]], "relaxed_in": "r²SCAN+U (U = 1 eV on Cr)", "starting_structure": "a measured one from the Crystallography Open Database"}, "values": {"energy_to_exchange_two_nearby_atoms_eV": 4.79}, "ground_state": {"method": "r²SCAN+U", "program": "dft", "energy_above_hull_meV_per_atom": 90, "magnetic_order": "antiferromagnetic"}, "notes_on_the_results": {"notes": ["The cheapest pair is Cr–Si (3.16 Å), whose exchange takes 4.79 eV.", "The mean distance to the atoms that were nearest to each site goes from 2.05 to 1.82 Å with Si on Cr's site (4 O, which end at 1.72 to 2.01 Å) and from 1.63 to 1.87 Å with Cr on Si's site (4 O). The distances that shorten by 0.4 Å or more, to under 3.6 Å, are 1 Cr–O from 2.77 to 2.33 Å, 2 O–O from 3.16 to 2.66 Å and 1 O–O from 4.00 to 3.37 Å.", "The exchanged atoms' moments: Cr +2.2 μB, against +3.0 on its own site. Each is counted in a sphere whose size follows the atom's shortest bond, so part of a change can come from that. The crystal's gap in r²SCAN+U is 2.70 eV, and the swap leaves 2.0 electrons in it, about 0.4 eV above the valence band, and 4.0 empty states in it, about 2.2 eV above the valence band (from 1.9 to 2.4 eV in this cell). Further filled levels lie up to about 0.3 eV above the valence band.", "With a U, electrons can settle in several states. Those beside the swap weren't fully searched, and no start moved an electron between atoms, so a lower state may have been missed.", "A learned potential (PET-OMat) gave DFT its first guesses, and found no other low minimum by pushing the atoms around this pair, leaving aside any in which it goes back. Also relaxed: Cr–Si (3.30 Å), 0.14 eV higher; Cr–Si (3.46 Å), 0.18 eV higher.", "The remaining notes are on the crystal's structure and ground state.", "The lowest calculated mixture of competing phases rests on the fitted energy of Cr, with which that metal's compounds are usually off by 0.1 eV for each of its atoms, and seldom by over 0.3. Alloys and other metal-rich compounds of Cr are left out in r²SCAN+U, and one of them might lower the mixture."]}, "run_times": {"this_property": ["The learned potential PET-OMat, relaxations of a supercell with an antisite pair (84 atoms, 3 defect positions): 1.9 min on 16 vCPUs (AMD EPYC).", "r²SCAN+U relaxation in a fixed cell, 4 runs (84 atoms, 9 k-points, spin-polarised): from 57 s (5 steps) to 6.8 min (31 steps) on 16 vCPUs (AMD EPYC), summing to 12 min.", "r²SCAN+U single point, 5 runs (84 atoms, spin-polarised): from 44 s (9 k-points) to 2.1 min (24 k-points) on 16 vCPUs (AMD EPYC), summing to 6.8 min.", "r²SCAN+U single point, 2 runs (14 atoms, spin-polarised): 21 s (54 k-points) and 22 s (144 k-points) on 4 vCPUs (AMD EPYC).", "Together these used 5.6 vCPU-hours.", "Its runs, timed or not, include those on the perfect crystal."]}}